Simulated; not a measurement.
{"formula": "Y3Mg4Ag", "space_group": "P4/mmm", "property": "optical response and colour of a metal", "method": {"name": "r²SCAN", "program": "dft", "known_error": "In our tests on 21 metals, its reflectance near 633 nm missed the measured one by 4 percentage points in the median, but by 19 to 28 in copper, TiN and AuAl₂, and in an earlier test by 38 in VN."}, "notes": ["The spectrum is that of independent particles, without local fields or spin–orbit coupling. The free electrons' damping isn't calculated, but taken as 0.1 eV. The transitions between bands are smeared by 0.1 eV, and their lifetimes, which would smooth peaks and dips, are left out.", "A reflectance is a flat surface's at normal incidence, and the colour is that of its mirror reflection in daylight. They and ε are means over polarisations. The film is free-standing and has that mean ε, and the sunlight is AM1.5G. The sphere is far smaller than the wavelength, and a value for a range is a mean over photon energy.", "These are the figures of the magnetic order that is given, and can change much with that order. The plasma energy and colour can be far off if the moments are false.", "The lowest plasmon is taken as the first energy at which ε₁ rises through zero with an ε₂ under 2, or under 5 if that zero is sharp. The strongest peak of energy loss can lie far higher. Over 8 eV ε₁ often grazes zero, so the plasmon can be many eV wide, and another zero could have counted. Its energy hasn't been tested against measurement."], "caution": "The crystal's structure or ground state is in some doubt; see the notes after the results.", "values": {"unscreened_plasma_energy_of_free_electrons_eV": 3.13, "least_unscreened_plasma_energy_over_polarisations_eV": 2.91, "polarisation_of_plasmon_and_onset": "none, as they are those of the mean ε", "lowest_plasmon_eV": 11.33, "interband_onset_eV": null, "reflectance_percent": {"450 nm": 56, "550 nm": 60, "633 nm": 64, "650 nm": 64}, "permittivity_at_633_nm": {"ε1": -9.0, "ε2": 17}, "interband_ε2": {"0.5 eV": 56, "0.75 eV": 44, "1 eV": 39, "1.25 eV": 30, "1.5 eV": 26, "2 eV": 16, "3 eV": 9.1, "5 eV": 4.1}, "plasmonic_quality_−ε1/ε2_at_633_nm": 0.53, "colour_CIELAB": {"L*": 82, "a*": 2, "b*": 4, "C*": 5}, "sunlight_absorbed_by_an_opaque_piece_percent": 37, "daylight_through_a_10_nm_film_percent": 31, "width_of_hyperbolic_range_eV": 0.0, "absorption_of_a_small_sphere_in_water_um2_per_um3": {"400 to 700 nm": 22, "700 to 1350 nm": 4.9}, "mean_interband_ε2_from_800_to_2500_nm": 38}, "structure": {"cell": {"a": 3.635, "c": 15.277}, "sites": [["Y", "1a", 0, 0, 0], ["Y", "2g", 0, 0, 0.2629], ["Mg", "2h", 0.5, 0.5, 0.1319], ["Mg", "2h", 0.5, 0.5, 0.4023], ["Ag", "1b", 0, 0, 0.5]], "relaxed_in": "r²SCAN", "starting_structure": "a calculated one from the Alexandria database"}, "ground_state": {"method": "r²SCAN", "program": "dft", "energy_above_hull_meV_per_atom": 73, "magnetic_order": "ferromagnetic", "kind_of_order_is_decided_in_this_method": false}, "notes_on_the_results": {"notes": ["The free electrons' plasma energy is 3.13 eV (3.2 across c and 2.9 along c). With the transitions between bands, the lowest plasmon lies at 11.33 eV, where the mean ε₁ rises through zero and ε₂, with the free electrons' part, is 0.35.", "Up to 8 eV, the mean ε₂ of the transitions between bands has a local peak of 4.9 at 5.4 eV. It is already over 1 at 0.3 eV, the lowest energy that is looked at, so no onset is given. A clear window, in which it stays under 1 just above the plasmon, is looked for only where the plasmon lies under 5 eV.", "Between 0.5 and 5 eV, a small sphere of it in water absorbs with its most prominent peak at 4.50 eV, where its cross-section for each volume is 123 μm² per μm³ and ε is −2.6 + 3.4i for the polarisation that absorbs most. The sphere's plasmon needs ε₁ near −3.5 and a small ε₂.", "From 4.88 eV to 5.09 eV, ε₁ is negative for one polarisation and positive for another, and that is the widest of several such stretches. But to count as hyperbolic it has to be larger in size than ε₂ in both, and no such range is 0.05 eV wide. Within that stretch it comes nearest at 4.96 eV, where ε is −0.82 + 3.6i across c and 0.29 + 4.3i along c.", "The remaining notes are on the crystal's structure and ground state.", "The magnetic order is undecided, since the lowest states are too close to rank with confidence. DFT often gives a metal weak moments that the real one lacks, so this one's may not be real."]}, "run_times": {"this_property": ["r²SCAN single point with independent-particle optics (8 atoms, 484 k-points, 242-point k-mesh for the optics, 119 bands, k·p interpolation between the k-points, spin-polarised): 2.4 min on 4 vCPUs (AMD EPYC)."]}}